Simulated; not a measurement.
{"formula": "Ca2PdSi", "space_group": "P2_1/m", "property": "band gap", "method": {"name": "HSE06, without phonons or spin–orbit coupling", "program": "dft", "known_error": "In our tests HSE06 closed several narrow gaps, of up to 0.3 eV, and an optical one of 0.75 eV. A zero can also be false where the real crystal has a lower symmetry."}, "values": {"band_gap_eV": 0.0}, "structure": {"cell": {"a": 5.417, "b": 4.467, "c": 8.322, "beta": 101.33}, "sites": [["Ca", "2e", 0.2177, 0.25, 0.4205], ["Ca", "2e", 0.7174, 0.25, 0.9336], ["Pd", "2e", 0.6803, 0.25, 0.2743], ["Si", "2e", 0.1791, 0.25, 0.7713]], "relaxed_in": "r²SCAN", "starting_structure": "a calculated one from the Alexandria database"}, "ground_state": {"method": "r²SCAN", "program": "dft", "energy_above_hull_meV_per_atom": 51, "band_gap_eV": 0.0, "magnetic_order": "none"}, "notes_on_the_results": {"notes": ["The valence and conduction bands overlap, by at least 0.44 eV."]}, "run_times": {"this_property": ["HSE06 single point with band energies (8 atoms, 80 k-points, bands at 13 k-points): 21 s on 16 vCPUs (AMD EPYC)."]}}